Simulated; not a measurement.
{"title": "On CoCl₂(10-14) with one added CoCl₂ unit, one Co atom takes 1 NH₃", "sort": "ligand addition", "process": "A model of a step in thermal atomic layer etching. Materials and reagents are varied systematically, so this pair needn't be a known or workable etch.", "surface": "CoCl₂(10-14) with one added CoCl₂ unit. The reacting atom is the added Co. As prepared it has 4 Cl as neighbours, of which 1 Cl is terminal. But the starting surface here is a rebuilt form that a search found, 0.15 eV below the prepared one in r²SCAN+rVV10, in which the Co atom has moved 2.9 Å and has 4 Cl as neighbours.", "notation": "Each energy is that of its equation's right side less the left, so it's negative where energy is released. What isn't in square brackets is a gas.", "series": [{"series": "On chlorides, heavier halides and chlorinated surfaces, a metal atom takes 1 NH₃", "what_changes": "the surface", "here": "CoCl₂(10-14) with one added CoCl₂ unit"}, {"series": "On CoCl₂(10-14) with one added CoCl₂ unit, one Co atom takes 1 of a neutral base", "what_changes": "the ligand", "here": "NH₃"}, {"series": "On CoCl₂(10-14) with one added CoCl₂ unit, one Co atom takes one NH₃ after another", "what_changes": "their number", "here": 1}], "method": {"slab": "The slab was cut from the crystal, at r²SCAN+rVV10's lattice, as a stoichiometric and nonpolar one whose ending the learned potential PET-MAD chose. Both its sides were relaxed in r²SCAN+rVV10 before its lowest atoms were held. One formula unit was then put on top, in the lowest place that the potential found, as a model of a rough surface. Its ions start in high spin, all parallel. The searches for lower electronic states keep that order, and no Hubbard U is used. For this record DFT relaxed all but the 18 held atoms of the slab's 75 (Co₂₅Cl₅₀), in a periodic cell of 12.70 by 12.70 Å at 67° (1.49 nm²) that is 30 Å high.", "dft": "Plane-wave PAW DFT in our DFT code, with a cutoff of 570 eV (around which the plane waves fade out), the Γ point alone, Gaussian smearing of 0.02 eV and a dipole correction. Each gas is one molecule in a box, at the same cutoff. Structures were converged on r²SCAN+rVV10's own forces, to 0.03 eV/Å unless a doubt says otherwise, by our optimiser, in which a learned potential only chooses the next point. Each energy is then a single point with a search for lower electronic states, magnetic ones included. The values in HSE06-D3(BJ), rev-vdW-DF2, RPBE and ωB97M-V are such single points on r²SCAN+rVV10's structures, and not those methods' own minima or saddles. RPBE has no dispersion term, so can put a state that dispersion binds, as it does a large adsorbed molecule, far too high.", "search": "Each changed surface was searched with the potential PET-MAD-S 1.6, learned from r²SCAN without spin, with D3(BJ) added, in 240 to 480 relaxations from random starts, short hot dynamics, ligands placed anew and hops of anions. That potential was shown Mg in place of Co, and Zn for the reacting atom. The lowest forms were then annealed and ranked again by a second learned potential, for further starts. Only forms in which every ligand is whole and bonded to the reacting atom, and no other metal atom has moved by over 1.6 Å, were counted. Those counts include a deeper search, from new starts and with more moves of anions, for the surface without its Co atom and 2 Cl. The vacancy was also searched without the limit on moves, which gained 0.1 eV at most. More starts were then made from these states' forms and their relatives' (with other ligands, or more or fewer, on this slab or a like one), and most were first relaxed and ranked with a second learned potential. Such a start led DFT to the given form of [the starting surface]. This record's counts and times leave out that ranking, and the starts that weren't kept. Molecules' shapes and spins were searched with the learned potential OrbMol-v2. DFT relaxed the lowest one or few of each, and its own lowest is given. A lower form may exist.", "crystal": "The bulk crystal is CoCl₂ in the space group R-3m, relaxed in r²SCAN+rVV10, with a 7×7×7 mesh of k-points. It starts as a ferromagnet, and its largest moment in μB ends at 2.7 in HSE06-D3(BJ), 2.5 in RPBE, 2.5 in rev-vdW-DF2, 2.6 in r²SCAN+rVV10 and 2.7 in ωB97M-V."}, "known_errors": ["This sort of step hasn't been checked against measurements on surfaces.", "A search with twice the effort and another seed led DFT to a form of one of the changed surfaces over 0.1 eV lower in 11 of 46 repeated cases (by up to 1.33 eV). Those repeats were made without any deeper search. On halides, slabs with 1.5 to 2.1 times the atoms changed 12 cases' energies by 0.076 eV on average (2.1% of their mean size), and by at most 0.22. VASP, on the same structures and where it found the same total moments, changed 26 cases' energies by 0.035 eV on average (1.3% of their mean size), and by at most 0.18. A finer k-mesh changed 24 cases' energies by 0.007 eV on average (0.2% of their mean size), and by at most 0.08.", "With two or more ligands on the atom, one search alone can miss a far lower form. ", "Molecules and crystals passed our check of the changes between like cases, against measured or tabulated enthalpies, which include the vibrations that these energies lack. r²SCAN+rVV10's mean errors, with their shares of the enthalpies' mean size, were 0.17 eV (5%) for 19 sublimations of halides, 0.10 eV (9%) for 13 gaseous dimers and adducts, 0.31 eV (33%) for 9 gas reactions that each exchange two to four F for Cl (half of it from InF₃ alone) and 0.33 eV (35%) for 4 reactions that form gaseous acetylacetonates. In the first two groups its values mostly lie above the enthalpies. On r²SCAN+rVV10's structures the four shares were 4, 8, 50 and 52% in HSE06-D3(BJ); 11, 10, 39 and 46% in rev-vdW-DF2; 43, 42, 41 and 53% in RPBE; 4, 5, 35 and 24% in ωB97M-V.", "Energies are electronic ones, extrapolated to no smearing, with no zero-point, thermal or entropy terms and no spin–orbit coupling. They hold for this slab and coverage, and the slab's size wasn't varied for this case.", "These are differences between minima. No barrier was calculated, nor any decomposition of the ligands, and each gas is the one written molecule, though some would condense or form larger ones."], "values": [{"quantity": "energy to take up the last ligand", "definition": "[the starting surface] + NH₃ → [the surface with 1 NH₃ on its Co atom]", "eV": {"r²SCAN+rVV10": -1.58, "HSE06-D3(BJ)": -1.68, "rev-vdW-DF2": -1.32, "RPBE": -0.99, "ωB97M-V": -1.76}, "agreement": "The 4 methods with dispersion agree on the sign, and span 0.44 eV, or 28% of r²SCAN+rVV10's value. RPBE, without dispersion, has the same sign as r²SCAN+rVV10."}, {"quantity": "energy for the atom to leave with its ligands", "definition": "[the surface with 1 NH₃ on its Co atom] → [the surface without its Co atom and 2 Cl] + CoCl₂(NH₃)", "eV": {"r²SCAN+rVV10": 1.9, "HSE06-D3(BJ)": 1.85, "rev-vdW-DF2": 1.62, "RPBE": 0.45, "ωB97M-V": 1.92}, "agreement": "The 4 methods with dispersion agree on the sign, and span 0.30 eV, or 16% of r²SCAN+rVV10's value. RPBE, without dispersion, has the same sign as r²SCAN+rVV10."}, {"quantity": "energy for the atom to leave as its plain halide", "definition": "[the starting surface] → [the surface without its Co atom and 2 Cl] + CoCl₂", "eV": {"r²SCAN+rVV10": 1.56, "HSE06-D3(BJ)": 1.38, "rev-vdW-DF2": 1.44, "RPBE": 0.37, "ωB97M-V": 1.33}, "agreement": "The 4 methods with dispersion agree on the sign, and span 0.23 eV, or 15% of r²SCAN+rVV10's value. RPBE, without dispersion, has the same sign as r²SCAN+rVV10."}, {"quantity": "energy of the whole removal from this site", "definition": "[the starting surface] + NH₃ → [the surface without its Co atom and 2 Cl] + CoCl₂(NH₃)", "eV": {"r²SCAN+rVV10": 0.32, "HSE06-D3(BJ)": 0.17, "rev-vdW-DF2": 0.31, "RPBE": -0.53, "ωB97M-V": 0.16}, "agreement": "The 4 methods with dispersion agree on the sign, and span 0.16 eV, or 50% of r²SCAN+rVV10's value. RPBE, without dispersion, has the opposite sign to r²SCAN+rVV10."}, {"quantity": "energy of the whole removal from the bulk crystal", "definition": "[one Co atom's share of the bulk crystal] + NH₃ → CoCl₂(NH₃)", "eV": {"r²SCAN+rVV10": 1.07, "HSE06-D3(BJ)": 1.15, "rev-vdW-DF2": 0.75, "RPBE": -0.13, "ωB97M-V": 1.21}, "agreement": "The 4 methods with dispersion agree on the sign, and span 0.46 eV, or 43% of r²SCAN+rVV10's value. RPBE, without dispersion, has the opposite sign to r²SCAN+rVV10."}], "notes": ["In rev-vdW-DF2 a slab has next to no gap where r²SCAN+rVV10 gives it one, so those values are less sure.", "HSE06-D3(BJ)'s values are less sure, since the program warned of the starting surface, the surface with 1 NH₃ on its Co atom and the surface without its Co atom and 2 Cl (dispersion reference change)."], "states": {"about": "All of these are r²SCAN+rVV10's, unless a key names another method. An atom's number is its place in the cell, and a bonded neighbour is any atom within about 1.3 times the sum of the covalent radii. Atoms' moments are Hirshfeld's. A slab's gap and edges are those of the whole thin slab at its k-points, surface states and underside included, so they aren't the material's own. Where a molecule has no bound empty level, its LUMO is a state of its box. The dipole is the whole cell's, and is positive where its positive end is on top. Numbers differ from state to state. Positions are those of the reacting atom, its ligands and their bonded neighbours, or of the atoms around a vacancy, with the vacuum along +z.", "each": [{"state": "the starting surface", "formula": "Co₂₅Cl₅₀", "other_starts_relaxed_by_dft_lie_higher_by_eV": [0.15], "bonded_neighbours_Å": {"Co73": "Cl74 2.19, Cl75 2.19, Cl63 2.30, Cl45 2.39"}, "bonds_that_tie_it_to_the_surface_Å": {"Co73": [2.19, 2.19, 2.3, 2.39]}, "bader_charges_e": {"Co73": 1.1}, "moments_muB": {"cell": 75.0, "Co73": 2.51, "sizes on the other Co": "2.62 to 2.64"}, "gap_eV": {"r²SCAN+rVV10": 1.24, "HSE06-D3(BJ)": 3.71}, "band_edges_from_the_vacuum_eV": {"r²SCAN+rVV10": {"highest_filled": -6.59, "lowest_empty": -5.35}, "HSE06-D3(BJ)": {"highest_filled": -7.79, "lowest_empty": -4.08}}, "dipole_e_Å": -0.15, "positions_Å": "Cl45 9.24 -4.32 13.93; Cl63 7.39 -1.58 14.16; Co73 8.33 -3.00 15.70; Cl74 10.11 -1.91 16.36; Cl75 6.64 -4.23 16.36"}, {"state": "the surface with 1 NH₃ on its Co atom", "formula": "Co₂₅NH₃Cl₅₀", "other_starts_relaxed_by_dft_lie_higher_by_eV": [0.0, 0.43], "bonded_neighbours_Å": {"Co73": "N76 2.03, Cl75 2.22, Cl74 2.22, Cl63 2.29"}, "bonds_that_tie_it_to_the_surface_Å": {"Co73": [2.22, 2.22, 2.29]}, "ligands'_bonds_to_metal_atoms_Å": ["NH₃: N76–Co73 2.03"], "rise_from_its_starting_place_Å": 0.35, "bader_charges_e": {"Co73": 1.17, "N76": -1.11, "sum over the ligands": 0.14}, "moments_muB": {"cell": 75.0, "Co73": 2.58, "sizes on the other Co": "2.62 to 2.64"}, "gap_eV": {"r²SCAN+rVV10": 1.45, "HSE06-D3(BJ)": 3.85}, "band_edges_from_the_vacuum_eV": {"r²SCAN+rVV10": {"highest_filled": -5.88, "lowest_empty": -4.43}, "HSE06-D3(BJ)": {"highest_filled": -6.91, "lowest_empty": -3.07}}, "dipole_e_Å": 0.59, "positions_Å": "Cl63 7.32 -1.43 13.79; Co73 7.58 -1.73 16.05; Cl74 9.78 -1.81 16.30; Cl75 6.63 -3.71 16.31; N76 6.77 0.03 16.68; H77 5.95 0.24 16.13; H78 7.44 0.77 16.49; H79 6.52 0.11 17.66"}, {"state": "NH₃", "formula": "NH₃", "bader_charges_e": {"N1": -1.05}}, {"state": "the surface without its Co atom and 2 Cl", "formula": "Co₂₄Cl₄₈", "other_starts_relaxed_by_dft_lie_higher_by_eV": [1.27], "bonded_neighbours_Å": {"Cl62": "Co15 2.32, Co17 2.32", "Cl45": "Co7 2.42, Co17 2.49, Co15 2.49", "Co17": "Cl62 2.32, Cl63 2.32, Cl47 2.35, Cl49 2.49, Cl45 2.49", "Co15": "Cl62 2.32, Cl72 2.32, Cl44 2.35, Cl60 2.49, Cl45 2.49", "Cl72": "Co10 2.32, Co15 2.32", "Co10": "Cl61 2.32, Cl72 2.32, Cl58 2.35, Cl60 2.49, Cl59 2.49"}, "moments_muB": {"cell": 72.0, "sizes on the other Co": "2.62 to 2.64"}, "gap_eV": {"r²SCAN+rVV10": 1.56, "HSE06-D3(BJ)": 3.9}, "dipole_e_Å": 0.01, "positions_Å": "Co10 17.50 11.90 13.64; Co15 14.56 9.95 13.64; Co17 11.62 8.00 13.64; Cl45 14.06 7.51 13.74; Cl62 12.31 10.15 14.15; Cl72 15.25 12.10 14.15"}, {"state": "CoCl₂(NH₃)", "formula": "CoNH₃Cl₂", "other_starts_relaxed_by_dft_lie_higher_by_eV": [0.0], "bonded_neighbours_Å": {"Co1": "N4 2.05, Cl3 2.11, Cl2 2.14"}, "bader_charges_e": {"Co1": 1.11, "Cl2": -0.63, "Cl3": -0.62, "N4": -1.1}, "moments_muB": {"molecule": 3.0, "Co1": 2.57, "Cl3": 0.19, "Cl2": 0.16}, "homo_lumo_gap_eV": {"r²SCAN+rVV10": 1.81, "HSE06-D3(BJ)": 4.22}, "positions_Å": "Co1 7.36 8.68 8.08; Cl2 5.97 8.44 6.48; Cl3 7.71 9.17 10.11; N4 9.09 8.15 7.10; H5 9.92 8.26 7.68; H6 9.20 8.72 6.27; H7 9.04 7.19 6.79"}, {"state": "CoCl₂", "formula": "CoCl₂", "bonded_neighbours_Å": {"Co1": "Cl2 2.06, Cl3 2.06"}, "bader_charges_e": {"Co1": 1.06, "Cl3": -0.53}, "moments_muB": {"molecule": 3.0, "Co1": 2.58, "Cl2": 0.21, "Cl3": 0.21}}]}, "run_times": ["r²SCAN+rVV10 relaxation in our DFT code, with the learned potential PET-MAD choosing the steps, 10 runs (72 to 79 atoms): 349 to 2,736 s each on 16 vCPUs (AMD EPYC, AMD EPYC 9755, Intel Xeon).", "r²SCAN+rVV10 single point in our DFT code, with a search for lower electronic states, 10 runs (72 to 79 atoms): 265 to 1,193 s each on 16 vCPUs (AMD EPYC, AMD EPYC 9755, Intel Xeon).", "search for low forms with the learned potential PET-MAD and D3(BJ), 5 runs (72 to 79 atoms): 703 to 1,335 s each on 16 vCPUs (AMD EPYC, Intel Xeon).", "search for low forms with the learned potential PET-MAD and D3(BJ) (75 atoms): 936 s on 32 vCPUs (AMD EPYC).", "rev-vdW-DF2 single point in our DFT code, with a search for lower electronic states, 4 runs (72 to 79 atoms): 110 to 640 s each on 16 vCPUs (AMD EPYC, AMD EPYC 9755, Intel Xeon 6975P-C).", "RPBE single point in our DFT code, with a search for lower electronic states, 4 runs (72 to 79 atoms): 76 to 450 s each on 16 vCPUs (AMD EPYC, AMD EPYC 9755, Intel Xeon 6975P-C).", "HSE06-D3(BJ) single point in our DFT code, with a search for lower electronic states, 3 runs (72 to 75 atoms): 45 to 46 s each on one H100.", "ωB97M-V single point in our DFT code, with a search for lower electronic states, 3 runs (72 to 79 atoms): 121 to 149 s each on one H100.", "anneals by molecular dynamics, and relaxations with a learned potential, and not DFT, 3 runs (72 to 79 atoms): 70 to 110 s each on one shared H100.", "HSE06-D3(BJ) single point in our DFT code, with a search for lower electronic states (79 atoms): 4,024 s on 16 vCPUs (Intel Xeon).", "a run of our DFT code that needed more memory (79 atoms): 3,287 s on 16 vCPUs (AMD EPYC).", "search for a molecule's low forms with the learned potential OrbMol-v2, 3 runs (3 to 7 atoms): 11 to 21 s each on 8 vCPUs (AMD EPYC).", "r²SCAN+rVV10 relaxation of a molecule in our DFT code, with the learned potential OrbMol-v2 choosing the steps, 4 runs (3 to 7 atoms): 15 to 612 s each on 16 vCPUs (AMD EPYC).", "r²SCAN+rVV10 single point of a molecule in our DFT code, with a search for lower electronic states, 3 runs (3 to 7 atoms): 36 to 236 s each on 8 vCPUs (AMD EPYC).", "rev-vdW-DF2 single point of a molecule in our DFT code, with a search for lower electronic states, 3 runs (3 to 7 atoms): 23 to 99 s each on 8 vCPUs (AMD EPYC).", "RPBE single point of a molecule in our DFT code, with a search for lower electronic states, 3 runs (3 to 7 atoms): 12 to 63 s each on 8 vCPUs (AMD EPYC).", "HSE06-D3(BJ) single point of a molecule in our DFT code, with a search for lower electronic states (4 atoms): 23 s on 8 vCPUs (AMD EPYC).", "ωB97M-V single point of a molecule in our DFT code, with a search for lower electronic states (4 atoms): 68 s on 8 vCPUs (AMD EPYC).", "ωB97M-V single point in our DFT code, with a search for lower electronic states (72 atoms): 126 s on one H200.", "r²SCAN+rVV10 single point of a molecule in our DFT code, with a search for lower electronic states (7 atoms): 143 s on 16 vCPUs (AMD EPYC).", "HSE06-D3(BJ) single point of a molecule in our DFT code, with a search for lower electronic states, 2 runs (3 to 7 atoms): 17 to 24 s each on one H200.", "ωB97M-V single point of a molecule in our DFT code, with a search for lower electronic states, 2 runs (3 to 7 atoms): 27 to 38 s each on one H200.", "r²SCAN+rVV10 single point of the bulk crystal in our DFT code, with a search for lower electronic states (3 atoms): 8 s on 16 vCPUs (AMD EPYC).", "rev-vdW-DF2 single point of the bulk crystal in our DFT code, with a search for lower electronic states (3 atoms): 6 s on 16 vCPUs (AMD EPYC).", "RPBE single point of the bulk crystal in our DFT code, with a search for lower electronic states (3 atoms): 6 s on 16 vCPUs (AMD EPYC).", "HSE06-D3(BJ) single point of the bulk crystal in our DFT code, with a search for lower electronic states (3 atoms): 100 s on 16 vCPUs (AMD EPYC).", "ωB97M-V single point of the bulk crystal in our DFT code, with a search for lower electronic states (3 atoms): 30 s on one H200."]}